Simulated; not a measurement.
{"formula": "BaNd2Ti3O10", "space_group": "P2_1/m", "property": "relaxed structure and ground state", "method": {"name": "r²SCAN", "program": "our DFT code", "in_general": "The crystal is relaxed with density functional theory in our DFT code, a plane-wave PAW code, using r²SCAN, a meta-GGA functional, with spin. DFT starts from a learned potential's guess (PET-MAD or PET-OMat) where that lies near the starting structure, and from the starting structure too where the guess goes far. A few collinear magnetic orders are tried wherever a moment survives, and the relaxation keeps the starting symmetry unless such an order lowers it. All this is at 0 K, for perfectly ordered crystals, without zero-point energy, spin–orbit coupling, a Hubbard U or long-range dispersion forces.", "caveats": ["Holding 4f in the core leaves false steps in formation energy. Beyond La's own error against measurement, our sesquioxides in plain r²SCAN are bound too weakly by 0.4 eV for each Pr, 0.25 for Nd and 0.1 for Sm, and too strongly by up to 0.1 for Tb to Er and 0.2 for Tm.", "The steps are smaller in alloys. The energy above competing phases mostly cancels these steps. A frozen 4f shell overstates the lanthanides' contraction. In our r²SCAN tests against measured cells, insulators' volumes were typically 2% too large with Pr or Nd and 1 to 2% too small with Dy to Tm, against 0.5% too large with Y, La or Lu.", "Our PAW files hold the 4f electrons of Nd in the core, as those of a trivalent ion, so its 4f moments and levels are left out unless a method treats that shell by name."]}, "notes": ["Nd is calculated as trivalent, with its 4f electrons held in the core, so their moment and levels are left out. Its PAW file is pslibrary's, regenerated by Quantum ESPRESSO 7.5's atomic code with an added f projector that was set by agreement with VASP.", "Holding 4f in the core leaves false steps in formation energy. Beyond La's own error against measurement, our sesquioxides in plain r²SCAN are bound too weakly by 0.4 eV for each Pr, 0.25 for Nd and 0.1 for Sm, and too strongly by up to 0.1 for Tb to Er and 0.2 for Tm. Gd's and Lu's, with 4f in the valence, are 0.15 and 0.2 too weak on that scale. The steps are smaller in alloys. The energy above competing phases mostly cancels these steps. A frozen 4f shell overstates the lanthanides' contraction. In our r²SCAN tests against measured cells, insulators' volumes were typically 2% too large with Pr or Nd and 1 to 2% too small with Dy to Tm, against 0.5% too large with Y, La or Lu."], "values": {"volume_Å3_per_atom": 13.15, "density_g_per_cm3": 5.76, "formation_energy_eV_per_atom": -3.538, "band_gap_eV": 2.79, "magnetic_order_without_4f_moments": "none"}, "structure": {"cell": {"a": 7.693, "b": 7.621, "c": 14.477, "beta": 97.6}, "sites": [["Ba", "2e", 0.136, 0.25, 0.5182], ["Ba", "2e", 0.6325, 0.25, 0.5477], ["Nd", "2e", 0.2297, 0.25, 0.8479], ["Nd", "2e", 0.2943, 0.25, 0.1465], ["Nd", "2e", 0.7122, 0.25, 0.8446], ["Nd", "2e", 0.8031, 0.25, 0.1475], ["Ti", "2a", 0, 0, 0], ["Ti", "2b", 0.5, 0, 0], ["Ti", "4f", 0.0704, 0.4997, 0.2913], ["Ti", "4f", 0.4239, 0.5045, 0.706], ["O", "2e", 0.0779, 0.25, 0.2848], ["O", "2e", 0.4164, 0.25, 0.7212], ["O", "2e", 0.56, 0.25, 0.2513], ["O", "2e", 0.5515, 0.25, 1.0271], ["O", "2e", 0.9331, 0.25, 0.9815], ["O", "2e", 0.9483, 0.25, 0.7523], ["O", "4f", 0.0504, 0.0429, 0.1313], ["O", "4f", 0.0893, 0.5394, 0.4116], ["O", "4f", 0.187, 0.5078, 0.7466], ["O", "4f", 0.2467, 0.0565, 0.9886], ["O", "4f", 0.3183, 0.512, 0.2714], ["O", "4f", 0.3855, -0.0045, 0.5843], ["O", "4f", 0.4907, 0.4615, 0.8693]], "relaxed_in": "r²SCAN", "starting_structure": "a calculated one from the Materials Project", "before_relaxation": {"space_group": "P2_1/m", "cell": {"a": 7.785, "b": 7.676, "c": 14.544, "beta": 97.55}, "sites": [["Ba", "2e", 0.1287, 0.25, 0.5058], ["Ba", "2e", 0.6348, 0.25, 0.5336], ["Nd", "2e", 0.215, 0.25, 0.8518], ["Nd", "2e", 0.2931, 0.25, 0.1675], ["Nd", "2e", 0.7051, 0.25, 0.844], ["Nd", "2e", 0.7847, 0.25, 0.1351], ["Ti", "2a", 0, 0, 0], ["Ti", "2b", 0.5, 0, 0], ["Ti", "4f", 0.0672, 0.5019, 0.2904], ["Ti", "4f", 0.4213, 0.5004, 0.7055], ["O", "2e", 0.0934, 0.25, 0.2939], ["O", "2e", 0.4216, 0.25, 0.7476], ["O", "2e", 0.5551, 0.25, 0.286], ["O", "2e", 0.5552, 0.25, 0.9846], ["O", "2e", 0.9364, 0.25, 0.9782], ["O", "2e", 0.9505, 0.25, 0.7567], ["O", "4f", 0.0526, 0.048, 0.1316], ["O", "4f", 0.0849, 0.5487, 0.4103], ["O", "4f", 0.1874, 0.5154, 0.7486], ["O", "4f", 0.2447, 0.0459, 0.98], ["O", "4f", 0.3189, 0.5212, 0.2726], ["O", "4f", 0.382, 0.0331, 0.5838], ["O", "4f", 0.4913, 0.5337, 0.8681]]}}, "notes_on_the_results": {"notes": ["Relaxed BaNd₂Ti₃O₁₀: space group P2_1/m, 64 atoms in the primitive cell, 13.15 Å³ per atom, 5.76 g/cm³", "Neighbours: Ba1 has 8 O (6 at 2.66 to 2.81 and 2 at 3.35 to 3.41 Å) [3 more O at 3.82 to 3.86 Å]. Ba2 has 9 O (6 at 2.67 to 2.81 and 3 at 3.17 to 3.19 Å) [1 more O at 3.57 Å]. Nd1 has 11 O (8 at 2.41 to 2.56 and 3 at 3.14 to 3.18 Å) [1 more O at 3.34 Å]. Nd2 has 11 O at 2.38 to 2.79 Å [1 more O at 3.42 Å]. Nd3 and Nd4 have 10 O at 2.39 to 3.06 Å [more O from 3.14 Å]. Ti1 and Ti2 have 6 O at 1.91 to 1.98 Å [TiO₆ octahedron]. Ti3 and Ti4 have 6 O (5 at 1.75 to 2.01 and 1 at 2.32 to 2.37 Å) [TiO₆ octahedron, uneven bonds, angles 75 to 108°]. O1, O2 and O11 have 2 Ti at 1.91 to 1.97 Å (161 to 173° apart), 2 Nd at 2.46 to 2.77 Å and 1 Ba at 3.17 to 3.35 Å. O3, O6 and O9 have 2 Ti at 1.97 to 2.01 Å (144 to 147° apart) and 2 Nd at 2.38 to 2.55 Å. O4 has 2 Ti at 1.97 Å (150° apart) and 3 Nd (1 at 2.43, 1 at 2.79 and 1 at 3.06 Å). O5 and O10 have 2 Ti at 1.97 to 1.98 Å (148 to 153° apart) and 3 Nd (2 at 2.43 to 2.72 and 1 at 3.05 to 3.18 Å). O7 has 2 Ti at 1.92 and 2.32 Å and 3 Nd (1 at 2.44, 1 at 2.51 and 1 at 2.88 Å). O8 and O12 have 1 Ti at 1.75 to 1.76 Å and 3 Ba at 2.66 to 2.81 Å. O13 has 2 Ti at 1.91 and 2.37 Å and 3 Nd (1 at 2.41, 1 at 2.56 and 1 at 2.78 Å). The shortest Nd–Ti distance is 3.32 Å, Ba–Ti 3.54 Å, Nd–Nd 3.72 Å, Ti–Ti 3.74 Å and Ba–Ba 3.79 Å.", "DFT ends in this structure from a learned potential's guess, which lay near the starting structure.", "Formation energy: −3.538 eV per atom, from bcc Ba (space group Im-3m), double hcp Nd (space group P6_3/mmc), ω-Ti (space group P6/mmm, lower in r²SCAN than its usual form) and O₂ molecules.", "Magnetism: no moments survive from a start with parallel spins. Nd's 4f moment is left out, since its 4f electrons are held in the core.", "Band gap (r²SCAN): 2.79 eV. Whether it is direct is left open, since the calculated cell is nearly 2 copies of a smaller one, whose bands it folds together."]}, "run_times": {"this_calculation": ["The learned potential PET-OMat, first guess at the structure, which DFT may not use (64 atoms): 10 s on 4 vCPUs (Intel Xeon).", "Our DFT code, r²SCAN single point, 2 runs (64 atoms): 28 s (12 k-points, spin-polarised) and 68 s (48 k-points) on 16 vCPUs (Intel Xeon).", "Our DFT code, r²SCAN relaxation (64 atoms, 12 k-points, 9 steps): 54 s on 16 vCPUs (AMD EPYC).", "Our DFT code, r²SCAN single point with band energies, 2 runs (64 atoms, 12 k-points): 24 s (bands at 11 k-points) and 46 s (bands at 59 k-points) on 16 vCPUs.", "Together these used 59 vCPU-minutes."]}}